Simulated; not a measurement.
{"formula": "Te6O11Cl2", "space_group": "Cmcm", "property": "relaxed structure and formation energy", "method": {"name": "r²SCAN+rVV10", "program": "our DFT code", "known_error": "On crystals of molecules or chains in our tests, it missed measured formation enthalpies by 0.07 eV per atom and volumes by 3% on average. Its competing phases and elements may have used any of our builds. Put on one zero, their energies agreed within 0.13 meV per atom in nine of ten, but about one magnetic run in fifty ended in another state."}, "notes": ["The values with spin–orbit coupling rest on a further run, with no atom moved. All the others leave it out. In our tests on six compounds, our DFT code and VASP differed by 0.01 eV per atom on average in the coupling's effect on the formation energy.", "The hull is built from a list of measured and predicted phases of these elements, in the same method. Most of those were relaxed by a learned potential and then loosely by DFT, which in a few left the potential's cell as it was.", "A label such as Te1 counts that element's sites, in the structure's order.", "Our list of phases has no other structure of this formula, so none was compared.", "The gap in r²SCAN+rVV10 is typically 20 to 30% too narrow, by our tests.", "With spin–orbit coupling a gap in r²SCAN+rVV10 is usually too narrow, so it needn't be nearer the real one than the gap without."], "caution": "Some of these results are doubtful; see the notes after them.", "values": {"formation_energy_eV_per_atom": -1.106, "energy_above_hull_meV_per_atom": 0, "cohesive_energy_eV_per_atom": 3.68, "band_gap_eV": 3.49, "gap_is_direct": false, "least_direct_gap_eV": 3.54, "density_g_per_cm3": 5.52, "volume_Å3_per_atom": 16.03, "magnetic_order": "none", "formation_energy_with_spin_orbit_eV_per_atom": -1.087, "band_gap_with_spin_orbit_eV": 3.38, "least_direct_gap_with_spin_orbit_eV": 3.44, "dimensions_of_bonding": 1, "is_polar": false, "nearest_neighbours_Å": {"Te–O": 1.9, "Te–Cl": 2.99}, "neighbours": {"Te1": "3 O (2 at 1.90 and 1 at 1.95 Å) and 2 Cl at 2.99 Å [TeO₃ trigonal pyramid]", "Te2": "4 O at 1.91 to 2.18 Å", "Cl": "2 Te at 2.99 Å (69° apart)", "O1 and O3": "2 Te at 1.90 to 2.04 Å (120 to 136° apart)", "O2": "2 Te at 1.92 Å (147° apart)", "O4": "2 Te at 1.91 and 2.18 Å (104° apart)"}, "lowest_mixture_of_other_formulas": [{"formula": "TeO2", "space_group": "P4_32_12", "share_of_atoms": 0.868, "formation_energy_eV_per_atom": -1.121, "structure_is_from": "the Materials Project"}, {"formula": "TeCl4", "space_group": "C2/c", "share_of_atoms": 0.132, "formation_energy_eV_per_atom": -0.803, "structure_is_from": "the Materials Project"}], "energy_above_that_mixture_meV_per_atom": -27}, "measured": ["Measured at an unlisted temperature, in space group P2_1/m: a = 6.800 Å, b = 15.227 Å, c = 6.803 Å and β = 119.58° (Zeitschrift für Naturforschung B 36, 405, 1981; COD 7222445). The relaxed volume is 0.6% smaller. The relaxed crystal is more symmetric than the measured one: its atoms are displaced by up to 0.09 Å.", "Measured: density 5.52 g/cm³ (X-ray density).", "Measured on Te6Cl2O11 (P21/m): volume 16.12 Å³/atom (diffraction)."], "structure": {"cell": {"a": 11.728, "b": 6.833, "c": 15.199}, "sites": [["Te", "8f", 0, 0.0804, 0.139], ["Te", "16h", 0.1573, 0.3679, 0.5882], ["Cl", "8g", 0.1649, 0.3038, 0.25], ["O", "4c", 0, 0.9371, 0.25], ["O", "8f", 0, 0.4214, 0.6152], ["O", "16h", 0.1203, 0.0765, 0.5936], ["O", "16h", 0.1517, 0.3351, 0.0366]], "relaxed_in": "r²SCAN+rVV10", "before_relaxation": {"source": "a measured one from the Crystallography Open Database", "space_group": "P2_1/m", "cell": {"a": 6.8, "b": 15.227, "c": 6.803, "beta": 119.58}, "sites": [["Te", "4f", 0.0237, 0.0877, 0.2112], ["Te", "4f", 0.2891, 0.5878, 0.4763], ["Te", "4f", 0.4221, 0.1393, 0.9223], ["Cl", "2e", 0.03, 0.25, 0.865], ["Cl", "2e", 0.362, 0.25, 0.534], ["O", "2e", 0.573, 0.25, 0.059], ["O", "4f", 0.006, 0.0354, 0.814], ["O", "4f", 0.078, 0.6146, 0.575], ["O", "4f", 0.304, 0.5946, 0.038], ["O", "4f", 0.309, 0.0365, 0.512], ["O", "4f", 0.46, 0.097, 0.203]]}}, "notes_on_the_results": {"notes": ["DFT reaches this structure both by itself and after a learned potential has taken the relaxation's first steps. No distortion of lower symmetry was looked for, except any that an order of spins or orbitals brings, so the crystal may be unstable against one.", "The crystal's relaxation began in space group P2_1/m with 38 atoms in the primitive cell, and ended within 0.03 Å of the higher symmetry of space group Cmcm.", "Through its 2 Cl and 3 O, Te1 shares a face with 1 Te, and corners with 2 Te (Te–O–Te 136°). Through its 4 O, Te2 shares an edge with 1 Te, and corners with 2 Te (Te–O–Te 136 to 147°).", "The strongest bonds, judged by their lengths, form chains, and the shortest contact between those is Te–O at 2.75 Å.", "The formation energy is relative to trigonal Te, Cl₂ molecules and O₂ molecules.", "The relaxed crystal is itself among the listed phases, one from the Materials Project, and the Materials Project or the COD lists a sample in its space group.", "No moments survive from a start with parallel spins.", "The band gap is indirect, from a point near k = (0.33, 0, 0) to the zone-boundary point k = (0.5, 0.5, 0). The least direct gap lies at Γ. Here k is in the reciprocal axes of the conventional cell.", "Its band edges weren't searched for again with spin–orbit coupling, so its gap with that may be too wide."]}, "run_times": {"relaxation_and_ground_state": ["The learned potential PET-MAD, first guess at the structure, which DFT may not use (38 atoms): 13 s on 4 vCPUs (AMD EPYC).", "Our DFT code, r²SCAN+rVV10 single point, 2 runs (38 atoms, 16 k-points, spin-polarised): 18 to 20 s each on 16 vCPUs (AMD EPYC).", "Our DFT code, r²SCAN+rVV10 single point (38 atoms, 12 k-points): 24 s on 4 vCPUs (AMD EPYC).", "Our DFT code, r²SCAN+rVV10 relaxation, 4 runs (38 atoms): from 19 s (12 k-points, 5 steps) to 35 s (16 k-points, 10 steps) on 16 vCPUs (AMD EPYC), summing to 1.7 min.", "Our DFT code, r²SCAN+rVV10 single point with band energies, 2 runs (38 atoms, 16 k-points): 23 s (bands at 35 k-points) and 35 s (bands at 72 k-points) on 16 vCPUs (AMD EPYC).", "Our DFT code, r²SCAN+rVV10+SOC single point with band energies (38 atoms, 12 k-points, bands at 12 k-points): 34 s on 16 vCPUs (AMD EPYC).", "Together these used 64 vCPU-minutes."]}}